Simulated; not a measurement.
{"formula": "Sc4NiRu2In", "space_group": "R-3m", "property": "orbital make-up of the electronic states", "method": {"name": "r²SCAN, with Löwdin's projections of the states", "program": "our DFT code", "known_error": "In our tests on 61 crystals, our DFT code and VASP agreed within 0.05 eV on a centre and 1 point on a share nine times in ten, but another choice of orbitals often changes a share by 10 to 60% of itself, and typically moves a centre by 0.1 eV, or by 0.3 for an early metal's d and 0.7 for a metal's p."}, "notes": ["Our DFT code projects the states on free atoms' orbitals, made orthogonal by Löwdin's method, and our own script averages over energy, so counts and shares are approximate.", "A shell's centre is the mean energy of the middle 80% of its filled states, over all its element's atoms, and its marks are the means around their 10% and 90% points. Its count includes its share of the bonds, so a formally empty shell has one too.", "Energies are from the Fermi level, and states are counted down to −12 eV, or −17 for Sc 3d, In 5s and In 5p. A shell may have gaps between its marks, so its centre is a mean and needn't be a level. Weight in a distant band can pull a mark far out, and the centre too.", "Densities of states are of both spins, and are converged to about 5%, except beside narrow peaks and in dips. Those at the Fermi level are averaged over about 0.1 eV, so beside a steep edge they take in its tail.", "The rest of the states lies in shells that aren't named, such as most elements' outer s, or in no orbital, as between the atoms. Most metals' empty p shells aren't projected on, so their neighbours' counts and shares take in part of that weight.", "The d shell of Sc is wide enough to take in part of the neighbours' states, so its weight in the filled states and at the Fermi level can be too high.", "These states are calculated without spin–orbit coupling, which would split In 5p."], "structure": {"cell": {"a": 4.615, "c": 22.728}, "sites": [["Sc", "6c", 0, 0, 0.117], ["Sc", "6c", 0, 0, 0.3695], ["Ni", "3a", 0, 0, 0], ["Ru", "6c", 0, 0, 0.2496], ["In", "3b", 0, 0, 0.5]], "relaxed_in": "r²SCAN", "starting_structure": "a calculated one from the Alexandria database"}, "values": {"filled_shells": {"Sc 3d": {"electrons_per_atom": 1.8, "centre_eV": -2.03, "lower_mark_eV": -3.8, "upper_mark_eV": -0.5}, "Ni 3d": {"electrons_per_atom": 8.8, "centre_eV": -2.07, "lower_mark_eV": -2.8, "upper_mark_eV": -1.3}, "Ru 4d": {"electrons_per_atom": 7.5, "centre_eV": -2.06, "lower_mark_eV": -3.2, "upper_mark_eV": -1.2}, "In 5s": {"electrons_per_atom": 1.2, "centre_eV": -6.41, "lower_mark_eV": -7.4, "upper_mark_eV": -3.0}, "In 5p": {"electrons_per_atom": 2.6, "centre_eV": -2.49, "lower_mark_eV": -4.2, "upper_mark_eV": -0.5}}, "states_at_the_fermi_level_per_eV_per_atom": 0.39, "mean_states_per_eV_per_atom_in_ranges_from_the_fermi_level": {"−1.5 to 0 eV": 0.65, "−0.3 to 0 eV": 0.56, "0 to 0.3 eV": 0.44, "0 to 1.5 eV": 0.65}, "shares_at_the_fermi_level_percent": {"Sc 3d": 39, "Ru 4d": 17, "Ni 3d": 12, "In 5p": 12, "In 5s": 1, "the rest": 19}, "states_at_the_fermi_level_per_eV_per_atom_of_its_element": {"Sc 3d": 0.31, "Ni 3d": 0.38, "Ru 4d": 0.27, "In 5s": 0.036, "In 5p": 0.37}}, "ground_state": {"method": "r²SCAN", "program": "our DFT code", "energy_above_hull_meV_per_atom": 82, "magnetic_order": "none"}, "notes_on_the_results": {"notes": ["Within 1.5 eV of the Fermi level the density of states, per eV and atom and averaged over about 0.1 eV, is highest (1.83) at the lower end of that range. Within 1.5 eV of the Fermi level it is lowest (0.35) at −0.65 eV."]}, "run_times": {"this_property": ["Our DFT code, r²SCAN single point with density of states (8 atoms, 9×9×9 k-mesh, 17×17×17 k-mesh for the density of states): 24 s on 16 vCPUs (AMD EPYC)."]}}